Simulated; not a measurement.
{"formula": "Ba5Ir2O10", "space_group": "C222_1", "property": "magnetic ground state among collinear orders", "method": {"name": "r²SCAN", "program": "The DFT code, and the DFT code for spin–orbit coupling, in r²SCAN's locally collinear form", "known_error": "On insulators without a U in our tests, it told rightly whether a magnet has a net moment or is an antiferromagnet in 124 of 135, missed measured ordered moments by 0.4 μB on average, and gave an order to 9 of 22 that really have none."}, "notes": ["The moments are spins alone, and a site's is that within a sphere whose radius is about 0.4 of its atom's shortest bond. That holds only a third to three quarters of a 4d or 5d ion's spin.", "A label such as O5 counts that element's sites, in the structure's order.", "The values with spin–orbit coupling rest on a further run, with no atom moved and the spins started along c. All the others leave it out.", "The magnetic orders were compared without spin–orbit coupling, which is strong on Ir, and can change which is lowest."], "caution": "Some of these results are doubtful; see the notes after them.", "values": {"magnetic_order": "antiferromagnetic", "kind_of_order_is_decided_in_this_method": true, "net_moment_μB_per_formula_unit": 0.0, "site_moments_μB": {"Ir": [0.49, -0.49], "O5": [0.07, -0.07], "O4": [0.18, -0.18], "O6": [0.05, -0.05], "O3": [0.12, -0.12]}, "with_spin_orbit": {"sizes_of_spin_moments_μB": {"Ir": 0.51, "O": {"from": 0.01, "to": 0.18}}}, "without_it_on_the_same_k_points": {"sizes_of_spin_moments_μB": {"Ir": 0.5, "O": {"from": 0.0, "to": 0.19}}}, "list_of_orders_from_another_structure_or_filling": [{"order": "the ground state's order (spins opposed in all of the Ir–Ir pairs at 2.54 Å, all at 5.97 Å, half at 6.00 Å and 1/3 at 7.25 Å)", "energy_meV_per_magnetic_atom": -13.2}, {"order": "spins opposed in all of the Ir–Ir pairs at 2.54 Å, all at 5.97 Å, half at 6.00 Å and 2/3 at 7.25 Å", "energy_meV_per_magnetic_atom": -12.6}, {"order": "spins opposed in all of the Ir–Ir pairs at 2.54 Å, none at 5.97 Å, none at 6.00 Å and none at 7.25 Å", "energy_meV_per_magnetic_atom": -10.3}, {"order": "spins opposed in all of the Ir–Ir pairs at 2.54 Å, none at 5.97 Å, none at 6.00 Å and all at 7.25 Å", "energy_meV_per_magnetic_atom": -9.0}, {"order": "parallel spins (0.4 μB on Ir)", "energy_meV_per_magnetic_atom": 0}]}, "structure": {"cell": {"a": 6.002, "b": 10.365, "c": 17.827}, "sites": [["Ba", "4b", 0, 0.1655, 0.25], ["Ba", "8c", 0.0071, 0.4991, 0.3674], ["Ba", "8c", 0.0231, 0.1629, 0.0155], ["Ir", "8c", 0.0072, 0.1673, 0.6782], ["O", "4a", 0.3689, 0, 0], ["O", "4b", 0, 0.6789, 0.25], ["O", "8c", 0.0203, 0.0118, 0.6192], ["O", "8c", 0.2165, 0.2431, 0.8838], ["O", "8c", 0.2345, 0.0959, 0.7508], ["O", "8c", 0.2416, 0.2392, 0.616]], "relaxed_in": "r²SCAN", "starting_structure": "a guess, made by putting other elements into another crystal's structure, and relaxing or resizing it with learned potentials"}, "ground_state": {"method": "r²SCAN", "program": "The DFT code, and the DFT code for spin–orbit coupling, in r²SCAN's locally collinear form", "energy_above_hull_meV_per_atom": 0}, "notes_on_the_results": {"notes": ["By their coarse meshes of k-points, the list's energies can be several meV off.", "The runs in the list of orders had another structure, spin state or filling of the orbitals than the ground state, so their energies don't measure the coupling of its spins.", "The crystal's relaxation began in space group Cmc2_1 with 34 atoms in the primitive cell, and didn't keep that symmetry.", "Spins are opposed in all of the Ir–Ir pairs at 2.56 Å. The spins form (102) layers 1.1 to 1.4 Å apart, two up and two down.", "This is the lowest state found from 14 collinear starts. The list's distances and energies, per Ir, are from rougher runs with fewer k-points, on the structure to which parallel spins first relaxed. With the two compared states relaxed and with the full k-points, this state lies 20 meV per Ir below parallel spins. The list leaves out further states, from −8.2 up.", "Parallel spins gain 12.3 meV per Ir by a distortion that changes the crystal's symmetry, to which an opposed order led, and the comparison allows for that.", "Without a U, the gap in r²SCAN of a compound with moments on an open d shell can be several times too narrow.", "By the formula's charges, its Ir has four 5d electrons, and in an octahedron spin–orbit coupling usually leaves such an ion with no moment (J = 0). So the real crystal may well have no moments on Ir, and no order of them. In our tests K₂OsBr₆ and Ba₂YIrO₆ kept their moments even with the coupling, though both are really non-magnetic (Warzanowski et al., doi:10.1103/PhysRevB.108.125120, 2023; and Hammerath et al., arXiv:1707.06027, 2017).", "The two runs' gaps are 0.33 eV with the coupling and 0.30 eV without it. The gap with the coupling is given as it stands, so its difference from the ground state's own gap includes the change of PAW data. With the coupling, single spins ended up to 27° from their starting order and axis, so its changes include that.", "With spin–orbit coupling, Ir's spin density can point many ways within each atom, and r²SCAN has no unique form for that. The run with it takes the locally collinear form, which follows the spin's direction at each point. The gap and Ir's spin can depend strongly on that choice, and on the code. The projected form, which is the DFT code's default and takes only the spin along one axis, tends to give narrower gaps, and the multicollinear form wider ones. None is known to be the most accurate.", "The integral of the spin density's size, whatever its direction, is 2.69 μB per formula unit with the coupling and 2.71 without it."]}}